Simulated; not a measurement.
{"formula": "Mg5Zn12Ga2", "space_group": "C2/m", "property": "plasma frequency and Fermi velocity", "method": {"name": "r²SCAN", "program": "The DFT code and BoltzTraP2 26.3.1", "known_error": "In our tests on 28 metals, its plasma frequencies missed the measured ones by 13% in the median and were mostly too high, most of all in the magnets Fe and FeSn, at 1.7 and 2.6 times the measured."}, "notes": ["The sums over the Fermi surface are at 300 K, without spin–orbit coupling. The plasma frequency is Drude's, unscreened. All electrons are taken to have one mean free path λ, which isn't calculated. Correlations that make electrons heavier are left out."], "caution": "Some of these results are doubtful; see the notes after them.", "values": {"plasma_frequency_eV": 5.49, "rms_fermi_velocity_1e5_m_per_s": 8.32, "resistivity_times_mean_free_path_1e-16_ohm_m2": 14.7, "lowest_plasma_frequency_eV": 5.3, "highest_plasma_frequency_eV": 5.76, "resistivity_times_mean_free_path_along_best_axis_1e-16_ohm_m2": 14.1, "resistivity_times_mean_free_path_along_worst_axis_1e-16_ohm_m2": 15.1}, "structure": {"cell": {"a": 15.326, "b": 6.588, "c": 6.328, "beta": 92.18}, "sites": [["Mg", "2a", 0, 0, 0], ["Mg", "4i", 0.2456, 0, 0.9342], ["Mg", "4i", 0.2948, 0, 0.4557], ["Zn", "4i", 0.1197, 0, 0.6003], ["Zn", "4i", 0.4534, 0, 0.8181], ["Zn", "8j", 0.112, 0.3049, 0.8544], ["Zn", "8j", 0.1425, 0.1912, 0.2488], ["Ga", "4h", 0, 0.2738, 0.5]], "relaxed_in": "r²SCAN", "starting_structure": "a calculated one from the Alexandria database"}, "ground_state": {"method": "r²SCAN", "program": "dft", "energy_above_hull_meV_per_atom": 109, "magnetic_order": "none"}, "notes_on_the_results": {"notes": ["The plasma frequency is 5.76 eV at 4° from the normal to the bc plane, 5.41 at 4° from c and 5.30 along b, with a root mean square of 5.49. On their own k-mesh, these sums have 0.28 states per eV and atom at the Fermi level.", "The resistivity times λ is 14.1 × 10⁻¹⁶ Ω m² at 7° from the normal to the bc plane, 14.8 at 7° from c and 15.1 along b, with a harmonic mean of 14.7.", "A check of the slopes at some points suggests that the interpolation makes the plasma frequency about 3% too low."]}, "run_times": {"this_property": ["r²SCAN single point with band energies, 17 runs (19 atoms, 144 k-points): from 30 s (bands at 78 k-points) to 3.8 min (bands at 1,868 k-points) on 16 vCPUs, summing to 31 min.", "BoltzTraP2, band interpolation and Boltzmann transport, 4 runs (19 atoms): from 8 s (8 bands, 78 irreducible k-points) to 18 s (9 bands, 1,357 irreducible k-points) on 4 vCPUs (AMD EPYC), summing to 44 s.", "BoltzTraP2, band interpolation and Boltzmann transport, 2 runs (19 atoms, 9 bands): 36 s (3,736 irreducible k-points) and 5.1 min (10,423 irreducible k-points) on 32 vCPUs (AMD EPYC).", "Together these used 11 vCPU-hours."]}}